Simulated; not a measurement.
{"material": "amorphous Al₈₂Y₁₈ oxide", "nominal_atomic_percent": {"Al": 32.8, "O": 60.0, "Y": 7.2}, "how_its_cells_were_made": "The learned potential PET-MAD-S 1.6 cooled 6 melts of about 100 atoms (starting temperature 3000 to 3600 K) at 66 to 79 K/ps, with its pressure corrected to DFT's, to 45% of their starting temperature, and then to 300 K in a few ps. VASP, in r²SCAN+rVV10 without spin, then relaxed each glass's atoms and volume at 0 K. Springs kept the hot anions from pairing. So fast a quench leaves more disorder than a real glass has, and the composition may really crystallise or unmix.", "cell": "Number 6 of 6. One cell's values scatter about the glass's.", "atoms_in_the_cell": {"Al": 33, "O": 60, "Y": 7}, "structure": {"method": "A learned potential's quench, last relaxed in r²SCAN+rVV10 by our DFT code.", "cubic_cell_side_angstrom": 10.573, "positions_angstrom": {"Al": [[8.93, 3.25, 7.46], [5.64, 8.63, 0.11], [3.09, 3.96, 9.2], [1.39, 7.87, 2.23], [9.03, 10.23, 2.78], [9.52, 5.7, 5.37], [2.09, 6.76, 9.95], [6.24, 8.67, 3.06], [5.75, 0.58, 2.56], [8.67, 9.0, 10.09], [8.24, 3.86, 10.11], [0.69, 2.37, 3.09], [4.06, 4.31, 6.19], [1.68, 0.52, 1.34], [9.21, 7.46, 2.47], [3.47, 9.65, 6.39], [6.29, 3.31, 4.25], [0.7, 3.03, 9.76], [5.46, 3.39, 1.23], [9.66, 6.18, 10.51], [4.08, 1.66, 5.1], [6.0, 9.82, 8.25], [4.46, 1.32, 10.31], [8.05, 6.78, 7.99], [9.42, 2.27, 5.01], [2.98, 9.73, 9.28], [5.75, 2.43, 7.83], [9.23, 0.01, 7.46], [2.51, 3.64, 1.64], [10.17, 4.9, 2.41], [9.5, 0.92, 0.08], [8.11, 2.49, 2.22], [2.16, 6.82, 5.26]], "O": [[2.99, 0.37, 10.57], [0.12, 6.55, 1.7], [7.97, 8.65, 3.07], [2.27, 8.43, 5.97], [5.63, 10.02, 3.99], [9.23, 5.91, 3.61], [5.44, 6.97, 0.57], [5.46, 1.0, 8.88], [1.99, 9.58, 2.2], [6.54, 4.09, 0.04], [6.75, 3.58, 2.56], [1.8, 4.05, 0.09], [2.53, 7.19, 0.99], [5.57, 4.54, 5.26], [4.6, 9.13, 9.36], [0.13, 9.94, 6.71], [4.13, 3.05, 10.31], [2.32, 7.03, 3.55], [7.31, 3.19, 8.11], [4.1, 4.32, 1.99], [1.83, 3.01, 8.38], [9.38, 10.55, 9.19], [0.59, 1.49, 0.05], [8.31, 5.58, 9.27], [9.19, 0.27, 4.55], [8.73, 7.54, 0.64], [7.55, 0.87, 2.7], [2.29, 1.97, 2.21], [4.55, 3.85, 7.87], [0.47, 6.31, 9.42], [5.16, 1.95, 3.76], [2.82, 0.01, 7.76], [9.1, 8.08, 8.52], [9.54, 4.02, 5.97], [0.1, 0.75, 2.48], [2.95, 0.32, 5.2], [9.08, 10.04, 0.97], [1.16, 4.11, 2.74], [6.97, 9.2, 9.69], [9.52, 3.06, 3.16], [1.95, 8.37, 9.16], [8.23, 6.52, 6.26], [5.38, 1.63, 6.32], [3.08, 2.98, 5.67], [5.56, 7.23, 3.72], [9.72, 3.36, 9.05], [0.52, 6.43, 5.85], [7.64, 2.5, 4.99], [5.38, 1.58, 1.19], [5.61, 9.5, 1.62], [5.13, 9.15, 6.7], [8.43, 2.24, 0.5], [9.53, 1.69, 6.86], [7.51, 10.23, 7.24], [3.54, 5.97, 5.99], [0.64, 1.91, 4.8], [10.41, 8.62, 3.13], [3.34, 5.71, 9.27], [6.3, 6.92, 7.95], [9.33, 4.65, 0.84]], "Y": [[7.03, 0.4, 5.27], [0.86, 10.08, 4.4], [1.53, 1.59, 6.8], [0.52, 7.93, 7.58], [4.1, 6.47, 2.28], [5.58, 5.61, 9.46], [5.75, 6.85, 5.85]]}}, "density": {"method": "The volume that VASP's r²SCAN+rVV10 gave after the learned potential's quench.", "known_error": "It was 4% from the measured density (root mean square) in 45 oxide glasses and dense films.", "g_per_cm3": 3.47}, "thermal_conductivity": {"method": "Calculated by the harmonic theory of Allen and Feldman, in r²SCAN+rVV10 without spin, by our plane-wave PAW DFT code. That relaxed the cell's atoms again at its volume, to 0.003 eV/Å, and found its force constants by perturbation theory, at 500 eV and Γ. They were interpolated to 4×4×4 wavevectors, with the long-ranged forces of the Born charges. A mode's diffusivity sums its couplings to the others by the heat flux, and we gave that sum's delta function a Gaussian's standard deviation of 1.4 meV, which is four spacings of the lower half of the modes. The modes have Bose–Einstein statistics, and the structure is frozen at every temperature. Anharmonicity, the long free paths of sound waves, any electrons' heat and a film's interfaces are left out.", "known_error": "It usually reads low, and it failed its check on films. For about 55 bulk oxide glasses at room temperature, it gave a median 0.8 of the measured value, and 0.65 to 1.1 for eight in ten. About a quarter of those were measured as diffusivities, which we multiplied by our own heat capacities. For 19 oxide and nitride films the median was 0.8 too, but that range was 0.5 to 1.6, and it predicted the changes between one laboratory's films no better than assuming none. In–Zn and In–Ga–Zn oxides read 0.45 to 0.75, and no oxide of Hf or Zr could be checked. Other temperatures are nearly unchecked, and the cold values can be much lower still, as Si₃N₄'s was at 100 K.", "at_300_k_w_per_m_k": 1.21, "along_x_y_and_z_at_300_k_w_per_m_k": [1.18, 1.17, 1.27], "by_temperature_w_per_m_k": {"100 K": 0.49, "150 K": 0.752, "200 K": 0.951, "250 K": 1.1, "300 K": 1.21, "400 K": 1.35, "500 K": 1.43, "600 K": 1.48}}, "dielectric_response": {"method": "Perturbation theory in r²SCAN+rVV10 by our DFT code, on a shifted 2×2×2 mesh, with the ions' part from the harmonic modes at Γ. One soft mode can dominate that part in a cell.", "known_error": "These weren't themselves checked against measurements. In 356 oxide cells both constants were a median 2% above those of a method in VASP, whose static constant erred by about 25% against measured oxides. That one was 1.6 to 1.8 times too high for five of nine films with much La or Zr, and only 0.4 to 0.6 of the four highest measured constants, those of Nb₂O₅, SrTa₂O₆, LaLuO₃ and a bismuth borate.", "electronic_dielectric_constant": 2.93, "static_dielectric_constant": 9.39, "mean_born_charges_e": {"Al": 2.72, "O": -1.91, "Y": 3.57}}, "run_times": ["r²SCAN+rVV10 relaxation, perturbation theory with a field and Allen–Feldman sums in our DFT code (100 atoms): 359 s on 16 vCPUs (AMD EPYC)."]}